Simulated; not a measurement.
{"material": "amorphous SiO₂/largely crystalline HfO₂ with an oxide layer of 75% Pb and 25% Cs", "family": "dipole layers between amorphous silica and largely crystalline hafnia", "design": {"dopant": "Cs", "codopant": "Pb", "share": 75}, "added_cations_1e14_per_cm2": {"Cs": 1.81, "Pb": 5.44}, "method": "Learned potentials made this structure. NEP89 quenched the two films, and PET-MAD relaxed them, and then, with every mass set to 25 u, melted the middle of the stack at 5000 K, held it at 3200 K for 4.5 ps, cooled it to 1400 K in 9 ps and then to 100 K, and relaxed it. r²SCAN at 500 eV (PAW, Γ point, dipole correction) then relaxed it for up to 12 steps, towards 0.12 eV/Å. Atoms tagged 0 stayed where the potentials put them, and those tagged 2 moved as one body. The undoped stacks' and crystalline oxides' values were calculated beforehand in the DFT code, with the same PAW files. A threshold shift is the vacuum step of a blank, which is the same stack with a layer of HfO₂, less this stack's.", "check_against_measurements": "This method missed its check: for six elements, differences between mean shifts were 0.32 V off, where 0.25 was allowed and predicting no change gives 0.44. That supports a large change's direction, and not its size. The other quantities are unchecked. No measured shift was compared for Cs. No measured shift was compared for Pb.", "limits": "There is no silicon channel, gate metal or fixed charge, and the layer was put at the interface by hand. The potentials have no explicit long-range electrostatics. PET-MAD's energies favour large dipoles more than r²SCAN's do, so it probably exaggerates differences between layers. The slab's free faces can set its gap. The melt's height is fixed by an assumed volume for each oxide, which the added thickness mostly repeats.", "note": "This is one small glass. Its step scatters from glass to glass by 0.6 to 1.2 V, depending on the layer, so only the mean of many is a prediction. A state's shares are as the DFT code divides it among the atoms, and another division would give other shares.", "zero_of_the_shifts": "The blank only adds HfO₂ to HfO₂, which should shift nothing, yet its vacuum step lies 0.26 ± 0.05 V from that of the stack with no layer, for an unknown cause. So the zero of these shifts is unsure by about that much, and those from the blank were mostly more negative than the measured ones.", "threshold_shift_of_all_cells_V": {"mean": -1.32, "standard_error": 0.08, "cells": 127, "mean_from_the_stack_with_no_layer": -1.052}, "r2SCAN": {"vacuum_step_hafnia_less_silica_eV": 3.356, "slab_gap_eV": 0.825, "highest_filled_state_shares": {"O": 0.95, "Si": 0.0, "Hf": 0.05, "Pb": 0.0, "Cs": 0.0}, "lowest_empty_state_shares": {"O": 0.72, "Si": 0.26, "Hf": 0.0, "Pb": 0.01, "Cs": 0.01}, "threshold_shift_V": -5.052, "largest_force_left_eV_per_angstrom": 0.441, "dopants": {"Cs": {"effective_coordination_number": 5.81, "oxygen_bond_angstrom": 3.047, "share_of_its_oxygens_on_Si": 0.62, "share_of_its_oxygens_on_Hf": 0.31}, "Pb": {"effective_coordination_number": 3.48, "oxygen_bond_angstrom": 2.292, "share_of_its_oxygens_on_Si": 0.0, "share_of_its_oxygens_on_Hf": 0.94}}, "Si_O_Si_bridges": 48, "oxygens_on_one_Si": 0, "O_O_bonds": 0}, "structure_from_the_learned_potentials": {"cell_angstrom": [10.5, 10.5, 30.0], "elements": "O O O O O Si Si O O O O O O O Si O O Si O O O Si Si Si Si O O Si O O O Si O Si O O O O O O O Si O O O Si O Si O O Si Si O O Si O Si O O Si Si O O O Si O Si O O Si O Si O O O O Hf Hf O Hf Hf O O O O O O O O Hf O O Hf Hf O Hf O Hf Hf O O O Hf O Hf Hf O Hf O Hf O O O O Hf O Hf Hf O Hf O Hf O Hf O O O O O O O O O O O O O O O Hf Hf Hf O O O O O Pb Pb O Pb Cs O Pb Cs Pb O Pb O", "tags": "000100001100000111100001011101001111100100100110101111101101001110011110211212212211111222212122211111211222112122121222111211122212112221212112111111111111111", "positions_angstrom": [[8.595, 2.858, 5.269], [7.49, 2.323, 7.579], [4.572, 2.184, 7.863], [3.682, 3.676, 12.405], [8.938, 7.068, 8.52], [7.246, 3.088, 6.17], [4.482, 1.883, 6.274], [7.182, 4.684, 6.452], [7.938, 3.002, 11.776], [5.024, 10.497, 9.332], [0.291, 10.341, 7.933], [3.583, 8.041, 5.817], [9.866, 8.601, 6.227], [5.073, 6.066, 6.381], [10.054, 2.414, 5.871], [10.016, 4.668, 11.63], [1.94, 5.538, 12.127], [5.003, 1.613, 9.289], [3.902, 2.086, 10.393], [5.875, 2.416, 5.59], [7.478, 7.368, 6.419], [3.532, 6.531, 6.421], [8.811, 2.454, 8.501], [4.61, 7.905, 11.848], [6.568, 6.095, 6.956], [8.889, 3.736, 9.454], [2.623, 10.015, 10.451], [4.056, 2.144, 12.016], [2.935, 6.519, 7.942], [3.398, 4.889, 10.036], [10.207, 0.818, 5.533], [3.209, 9.513, 6.404], [3.041, 0.975, 12.578], [10.238, 8.841, 11.734], [9.52, 0.721, 16.039], [0.956, 9.686, 12.434], [9.014, 1.152, 9.435], [2.65, 5.409, 5.607], [6.499, 6.269, 8.577], [6.402, 2.127, 9.926], [4.184, 0.282, 6.029], [2.167, 3.931, 6.148], [0.982, 5.687, 9.673], [8.343, 9.506, 8.046], [10.048, 2.59, 7.481], [7.682, 6.799, 9.56], [5.594, 1.883, 12.432], [9.527, 10.202, 8.943], [7.826, 5.675, 10.741], [0.786, 3.398, 5.445], [3.429, 5.107, 11.657], [2.526, 9.986, 12.083], [10.04, 9.457, 10.26], [4.394, 8.147, 10.238], [0.609, 5.815, 11.26], [2.064, 4.099, 7.783], [3.794, 9.447, 9.459], [3.449, 8.766, 12.615], [1.741, 9.798, 5.809], [8.596, 4.261, 10.949], [8.673, 8.107, 7.251], [3.147, 9.31, 8.007], [0.106, 7.286, 11.616], [6.025, 8.513, 12.399], [7.371, 9.096, 11.687], [3.262, 2.797, 5.744], [2.335, 5.307, 8.853], [7.423, 8.216, 10.319], [7.337, 0.222, 11.518], [6.889, 1.781, 11.443], [8.792, 8.889, 12.492], [0.245, 10.005, 6.343], [3.976, 2.701, 24.664], [0.253, 3.779, 15.101], [1.043, 5.913, 16.966], [1.535, 2.7, 24.725], [6.44, 9.939, 19.166], [2.684, 4.45, 24.299], [9.184, 7.949, 22.71], [3.418, 0.865, 17.197], [0.096, 6.199, 23.201], [9.225, 9.705, 24.661], [1.936, 4.43, 19.359], [4.748, 6.172, 20.923], [9.512, 5.401, 18.837], [5.235, 9.772, 21.049], [10.376, 0.641, 19.05], [9.224, 2.704, 24.663], [6.783, 2.702, 24.718], [2.683, 0.949, 24.298], [6.464, 0.952, 22.9], [2.16, 1.956, 16.138], [7.93, 4.451, 24.292], [3.717, 4.241, 20.542], [1.534, 9.698, 24.724], [0.097, 2.701, 23.195], [9.187, 0.958, 22.707], [8.853, 1.245, 17.833], [1.164, 9.618, 19.341], [0.007, 6.176, 21.04], [7.284, 10.209, 17.317], [4.965, 2.172, 16.822], [2.683, 7.948, 24.301], [2.51, 2.612, 20.971], [0.922, 2.538, 19.485], [5.346, 6.202, 23.19], [6.46, 4.452, 22.901], [7.931, 7.951, 24.293], [4.832, 0.87, 18.927], [3.719, 0.998, 20.648], [3.936, 0.952, 22.713], [4.952, 8.436, 18.8], [6.784, 6.202, 24.716], [3.977, 9.704, 24.67], [9.257, 7.851, 20.619], [3.935, 7.956, 22.714], [3.954, 8.097, 20.553], [7.933, 0.952, 24.29], [1.212, 0.951, 22.909], [0.099, 9.699, 23.194], [10.428, 8.04, 18.88], [8.911, 4.598, 20.598], [5.063, 2.672, 20.974], [5.346, 2.701, 23.192], [7.307, 3.951, 19.65], [7.844, 6.28, 20.948], [10.229, 2.977, 20.978], [1.21, 4.452, 22.913], [1.536, 6.199, 24.731], [3.979, 6.202, 24.667], [10.484, 9.404, 21.091], [6.784, 9.702, 24.719], [2.442, 7.404, 19.467], [2.67, 9.717, 20.723], [9.181, 4.458, 22.708], [3.932, 4.456, 22.711], [9.225, 6.201, 24.672], [7.406, 1.201, 19.422], [1.212, 7.946, 22.912], [0.912, 6.155, 18.906], [5.345, 9.702, 23.195], [6.064, 2.645, 18.649], [10.156, 2.932, 17.949], [6.462, 7.953, 22.902], [2.21, 9.538, 17.524], [4.457, 10.032, 16.094], [2.346, 1.124, 19.005], [9.183, 4.486, 16.679], [2.237, 4.338, 15.882], [4.706, 4.185, 18.835], [6.455, 6.11, 19.163], [1.056, 2.246, 10.426], [7.724, 8.583, 19.645], [6.337, 0.855, 15.635], [9.434, 8.302, 16.151], [3.698, 8.06, 16.912], [7.52, 2.665, 17.169], [0.458, 1.627, 14.715], [4.457, 6.298, 12.085]]}, "structure_after_r2SCAN": {"cell_angstrom": [10.5, 10.5, 30.0], "elements": "O O O O O Si Si O O O O O O O Si O O Si O O O Si Si Si Si O O Si O O O Si O Si O O O O O O O Si O O O Si O Si O O Si Si O O Si O Si O O Si Si O O O Si O Si O O Si O Si O O O O Hf Hf O Hf Hf O O O O O O O O Hf O O Hf Hf O Hf O Hf Hf O O O Hf O Hf Hf O Hf O Hf O O O O Hf O Hf Hf O Hf O Hf O Hf O O O O O O O O O O O O O O O Hf Hf Hf O O O O O Pb Pb O Pb Cs O Pb Cs Pb O Pb O", "tags": "000100001100000111100001011101001111100100100110101111101101001110011110211212212211111222212122211111211222112122121222111211122212112221212112111111111111111", "positions_angstrom": [[8.595, 2.858, 5.269], [7.49, 2.323, 7.579], [4.572, 2.184, 7.863], [3.552, 3.647, 12.398], [8.938, 7.068, 8.52], [7.246, 3.088, 6.17], [4.482, 1.883, 6.274], [7.182, 4.684, 6.452], [7.826, 3.041, 11.7], [4.934, 10.502, 9.396], [0.291, 10.341, 7.933], [3.583, 8.041, 5.817], [9.866, 8.601, 6.227], [5.073, 6.066, 6.381], [10.054, 2.414, 5.871], [9.918, 4.754, 11.557], [1.859, 5.542, 12.078], [4.852, 1.619, 9.33], [3.678, 2.072, 10.364], [5.875, 2.416, 5.59], [7.478, 7.368, 6.419], [3.532, 6.531, 6.421], [8.811, 2.454, 8.501], [4.57, 7.855, 11.846], [6.568, 6.095, 6.956], [8.826, 3.761, 9.425], [2.548, 9.931, 10.498], [3.922, 2.121, 11.986], [2.935, 6.519, 7.942], [3.38, 4.908, 10.038], [10.207, 0.818, 5.533], [3.209, 9.513, 6.404], [2.971, 0.922, 12.594], [10.177, 8.84, 11.753], [7.428, 0.246, 15.93], [0.905, 9.628, 12.48], [9.017, 1.158, 9.431], [2.65, 5.409, 5.607], [6.499, 6.269, 8.577], [6.266, 2.155, 9.898], [4.184, 0.282, 6.029], [2.167, 3.931, 6.148], [0.97, 5.74, 9.619], [8.343, 9.506, 8.046], [10.048, 2.59, 7.481], [7.66, 6.839, 9.56], [5.475, 1.895, 12.35], [9.527, 10.202, 8.943], [7.733, 5.717, 10.735], [0.786, 3.398, 5.445], [3.356, 5.087, 11.669], [2.478, 9.912, 12.144], [10.018, 9.484, 10.274], [4.356, 8.107, 10.231], [0.552, 5.849, 11.192], [2.064, 4.099, 7.783], [3.725, 9.425, 9.503], [3.416, 8.692, 12.628], [1.741, 9.798, 5.809], [8.5, 4.306, 10.914], [8.673, 8.107, 7.251], [3.147, 9.31, 8.007], [0.01, 7.296, 11.556], [5.987, 8.487, 12.363], [7.31, 9.129, 11.664], [3.262, 2.797, 5.744], [2.335, 5.307, 8.853], [7.385, 8.266, 10.274], [7.269, 0.257, 11.476], [6.781, 1.812, 11.404], [8.717, 8.91, 12.468], [0.245, 10.005, 6.343], [2.072, 2.294, 24.45], [-1.562, 3.054, 14.533], [-0.946, 5.247, 16.687], [-0.369, 2.293, 24.511], [4.495, 9.528, 19.06], [0.78, 4.043, 24.085], [7.28, 7.542, 22.496], [1.517, 0.495, 17.113], [-1.808, 5.792, 22.986], [7.321, 9.298, 24.447], [-0.019, 4.028, 19.179], [2.858, 5.762, 20.718], [7.52, 5.059, 18.561], [3.336, 9.339, 20.837], [8.416, 0.254, 18.816], [7.32, 2.297, 24.449], [4.879, 2.295, 24.504], [0.779, 0.542, 24.084], [4.56, 0.545, 22.686], [0.126, 1.762, 16.398], [6.026, 4.044, 24.078], [1.76, 3.863, 20.36], [-0.369, 9.291, 24.509], [-1.806, 2.294, 22.98], [7.283, 0.551, 22.493], [6.832, 0.893, 17.734], [-0.791, 9.26, 19.159], [-1.906, 5.767, 20.763], [5.176, 9.92, 17.147], [2.971, 1.864, 16.686], [0.779, 7.541, 24.086], [0.57, 2.221, 20.78], [-0.984, 2.162, 19.259], [3.442, 5.795, 22.976], [4.556, 4.045, 22.687], [6.027, 7.544, 24.078], [2.864, 0.464, 18.741], [1.749, 0.588, 20.488], [2.032, 0.545, 22.499], [3.023, 8.068, 18.57], [4.88, 5.795, 24.502], [2.073, 9.297, 24.456], [7.343, 7.44, 20.398], [2.031, 7.549, 22.5], [2.015, 7.655, 20.329], [6.029, 0.545, 24.076], [-0.692, 0.544, 22.695], [-1.805, 9.292, 22.98], [8.574, 7.619, 18.652], [6.996, 4.22, 20.395], [3.118, 2.268, 20.719], [3.442, 2.294, 22.978], [5.37, 3.564, 19.491], [5.92, 5.916, 20.727], [8.292, 2.594, 20.704], [-0.694, 4.045, 22.699], [-0.367, 5.792, 24.517], [2.075, 5.795, 24.453], [8.55, 9.008, 20.86], [4.88, 9.295, 24.504], [0.605, 6.867, 19.171], [0.75, 9.254, 20.512], [7.277, 4.051, 22.494], [2.029, 4.049, 22.496], [7.321, 5.794, 24.458], [5.451, 0.808, 19.298], [-0.692, 7.539, 22.698], [-1.015, 5.725, 18.64], [3.441, 9.296, 22.981], [4.079, 2.292, 18.543], [8.164, 2.533, 17.741], [4.558, 7.546, 22.688], [0.283, 9.175, 17.324], [2.388, 9.77, 15.755], [0.373, 0.659, 18.907], [7.335, 4.046, 16.441], [0.302, 3.835, 15.51], [2.762, 3.847, 18.657], [4.518, 5.686, 18.959], [0.255, 2.103, 12.129], [5.903, 8.215, 19.268], [4.372, 0.607, 15.496], [6.973, 7.821, 16.323], [1.762, 7.731, 16.686], [5.533, 2.32, 17.033], [-1.324, 0.874, 14.907], [4.415, 6.251, 12.096]]}, "run_times": ["melt and quench of 2 cells with the learned potential PET-MAD, 64 runs (159 atoms): 3,173 to 6,071 s each on 4 vCPUs (AMD EPYC).", "r²SCAN relaxation, 127 runs (159 atoms): 117 to 1,198 s each on 16 vCPUs (AMD EPYC, Intel Xeon).", "HSE06 single point, 4 runs (159 atoms): 474 to 796 s each on 16 vCPUs (AMD EPYC, Intel Xeon)."]}